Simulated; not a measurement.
{"formula": "LiTaO3", "space_group": "Pnma", "property": "point defect", "of": {"defect": "C on O's site", "site": ["O", "8d", 0.2022, 0.6023, 0.7068]}, "method": {"name": "r²SCAN supercell at one k-point, searched from several starting structures in PBEsol, relaxed in VASP, given its energies by single points in our DFT code, corrected for its size, and set against HSE06's band edges", "program": "VASP 6.6.1 for the supercells' structures, with our DFT code for their energies, our DFT code for the band edges and the permittivity, and pydefect 0.10.1 for the correction", "known_error": "Twenty-four acceptors' levels were 0.26 eV from measured ones on average, and mostly too deep; formation energies were 0.5 eV off for Schottky and Frenkel pairs, nearly all in halides, and a like calculation of neutral oxygen vacancies was 0.8 eV off. All those tests but the oxygen vacancies' had VASP's energies for the supercells, and not our DFT code's. The cells weren't relaxed again in our DFT code, which would usually change the energies only slightly."}, "notes": ["The remaining notes are on the crystal's structure and ground state.", "In a wide-gap oxide of Ti, V, Nb, Ta, Mo or W, the gap in r²SCAN is typically 0 to 15% below the measured edge of absorption, by our tests."], "caution": "Some of these results are doubtful; see the notes after them.", "values": {"host_band_gap_eV": 4.24, "stable_charges": null, "transition_levels": [{"charges": "+4/0", "above_valence_band_eV": null, "below_conduction_band_eV": null}, {"charges": "0/-1", "above_valence_band_eV": null, "below_conduction_band_eV": null}, {"charges": "-1/-2", "above_valence_band_eV": 3.08, "below_conduction_band_eV": 1.16}], "formation_energy_with_fermi_level_at_valence_band_top_eV": {"+4": -7.2, "+2": null, "+1": 2.0, "0": null, "-1": 7.36, "-2": 10.44}, "formation_energy_with_fermi_level_in_mid_gap_eV": null, "growth_for_these_energies": {"favours_the_defect": "most", "chemical_potentials_from_elements_at_0_K_eV": {"C": 0.0, "O": -3.84}, "in_equilibrium_with": ["the phases into which the crystal would decompose, in its place", "elemental C", "solid Li₃TaO₄ from the Materials Project", "solid LiTa₃O₈ from the Materials Project", "solid TaC from the Materials Project"]}, "unpaired_electrons": {"+4": 0, "0": 0, "-1": 1, "-2": 0}}, "structure": {"cell": {"a": 5.076, "b": 8.499, "c": 4.702}, "sites": [["Li", "4a", 0, 0, 0], ["Ta", "4c", 0.0564, 0.25, 0.4431], ["O", "4c", 0.3917, 0.25, 0.6924], ["O", "8d", 0.2022, 0.6023, 0.7068]], "relaxed_in": "r²SCAN", "starting_structure": "a calculated one from the Materials Project"}, "ground_state": {"method": "r²SCAN", "program": "our DFT code", "energy_above_hull_meV_per_atom": 111, "magnetic_order": "none"}, "notes_on_the_results": {"notes": ["Charges from +4 to −2 were calculated, in a supercell of 80 atoms whose images lie 9.9 Å apart. There, at one mean-value k-point, away from Γ, VASP relaxed 24 defect structures with PBEsol, and then, with r²SCAN, the best at each charge that the defect held. A relaxation stops, often at its first step in the second functional, once it is predicted to gain under 4 meV more in the first or 8 meV in the second, and that gain is counted. One that runs out of steps may have up to 50 meV left. The size correction (after Kumagai and Oba) uses a static permittivity of 19 to 76 by axis. Of two sites it is on the one that is lowest at a charge of −2, by 0.29 eV in PBEsol. Its other charges were started only there, and on another site its levels may differ.", "Aligned by the mean electrostatic potential, HSE06's valence-band top lies 0.76 eV below r²SCAN's, and its conduction-band bottom 0.32 eV above r²SCAN's, whose gap is 3.16 eV with the supercell's settings. These values leave out spin–orbit coupling, which hardly changes the ground state's gap. Unless it is said below, a deep level stays put while those edges move, so its depth changes by that edge's shift.", "The formation energies and levels are from single points in our DFT code with r²SCAN, at the same k-point, on the structures that VASP relaxed: the perfect cell's and the defect's at charges of +4, +3, +2, +1, 0, −1 and −2. The elements' energies are our DFT code's too, as the chemical potentials are. The structures, the spins, the orbitals that decide which states count and the relaxation that follows a capture are VASP's. So are r²SCAN's own gap and band edges above.", "At a charge of −2, it has 2 Ta at 1.93 to 1.99 Å and 2 Li at 2.00 to 2.04 Å, where O had 2 Li at 1.93 to 2.00 Å and 2 Ta at 1.95 to 2.08 Å. At a charge of −1, with one unpaired electron and 60% of the atoms' spin on one C, it has 2 Ta at 2.02 to 2.17 Å and 2 Li at 2.03 to 2.11 Å, where O had 2 Li at 1.93 to 2.00 Å and 2 Ta at 1.95 to 2.08 Å. At a charge of +4, it has 2 O at 1.29 Å, where O had 2 Li at 1.93 to 2.00 Å and 2 Ta at 1.95 to 2.08 Å (of which 2 Li are now 2.68 to 3.10 Å away and 2 Ta are now 3.13 to 4.38 Å away), and lies 2.1 Å off the site, and one O atom has moved 1.4 Å towards the defect's site.", "At a charge of +2 it or the atoms near it can rearrange, but the best such structure that was found didn't come out stable: it has 1 O at 1.30 Å, where O had 2 Li at 1.93 to 2.00 Å and 2 Ta at 1.95 to 2.08 Å (of which 2 Li are now 2.55 to 2.67 Å away and 2 Ta are now 2.20 to 3.98 Å away), and lies 1.7 Å off the site.", "These energies put the crystal 73 meV per atom above its competing phases of other formulas, so it is taken as level with them, which narrows the chemical potentials' range or fixes them.", "The following capture's numbers are only for information, and aren't settled, since the energy of one of its two charges isn't. At a charge of −1 the defect can capture a hole from the valence-band top, which frees 2.58 eV. The atoms then move, by 6.4 amu^½ Å in mass-weighted distance, and give 1.29 eV to phonons, so the emission peaks at 1.29 eV. Of that relaxation, 0.39 eV is the correction for the cell's size, mostly for the ions' polarisation beyond it. The motion and its forces are only those within the cell. By the forces that set off that motion, the phonons' mean energy is 46 meV, and so the Huang–Rhys factor is 28. That makes the band 0.57 eV wide at half its height in the cold, and 0.68 eV at 300 K. The two states' parabolas cross 0.32 eV up, which is the classical barrier to capture without light. Any error in HSE06's gap passes into these energies. This capture is at the level (0/−1), 2.58 eV above the valence-band top and 1.66 eV below the conduction-band bottom. That isn't among the levels above, since the state at a charge of 0 misses being stable by 0.34 eV where it comes nearest. In that state, it has 1 O at 1.62 Å, 1 Ta at 1.98 Å and 1 Li at 2.05 Å, where O had 2 Li at 1.93 to 2.00 Å and 2 Ta at 1.95 to 2.08 Å (of which 1 Li is now 2.61 Å away and 1 Ta is now 3.17 Å away), and lies 1.1 Å off the site.", "The closed shell at a charge of 0 came out unstable beside a stable open one, from whose structure it wasn't started. So a lower form or spin of it may have been missed, and its energy and levels aren't settled. That charge may be the lowest in mid-gap, so the energy there isn't settled.", "O₂ is taken as no richer than at 1000 K and 1 bar, and all else is at 0 K. With the Fermi level near enough to the valence-band top its energy is below zero, so it would form until it had pushed the Fermi level back. No growth is in equilibrium with so unstable a crystal. Its own atoms' chemical potentials are on average 0.07 eV higher than those that are used, and one element's may be many times that, which would shift the formation energies, but not the levels.", "No charge more positive than +4 was calculated, though it may reach one, so a level may be missing, and the formation energy too high. At a charge of +4 it has moved so far that it is really an interstitial beside a vacancy. Only the nearest neighbours are listed, so longer bonds may be left out. In such a compound of Ta, HSE06's gap may be too wide as well as too narrow, and the levels' depths err with it. The edges' error also passes into the formation energies of charged states, and of those with a shallow or localised carrier.", "With two or more holes, this defect may have a lower structure than the search found, since the atoms around it can then bond or move in more ways than were tried. So the values that this is likeliest to change aren't given, and the others are for the structures that were found.", "The remaining notes are on the crystal's structure and ground state.", "The crystal lies 111 meV per atom above another structure of this formula, a measured one (COD 2101846) in space group R3c."]}, "run_times": {"this_property": ["Our DFT code, r²SCAN single point, 9 runs: from 11 s (20 atoms, 48 k-points) to 43 s (80 atoms, 1 k-point, charged cell) on 4 vCPUs, summing to 4.0 min.", "Our DFT code, HSE06 single point (20 atoms, 32 k-points): 26 s on 16 vCPUs (AMD EPYC).", "Our DFT code, r²SCAN single point with band energies (20 atoms, 108 k-points, bands at 4 k-points): 16 s on 4 vCPUs (Intel Xeon Platinum 8488C).", "Our DFT code, r²SCAN DFPT Γ-point phonons, permittivity and Born charges with their ground state (20 atoms, 48 k-points, 192-point k-mesh for the field's response in a reduced basis): 4.0 min on 16 vCPUs (AMD EPYC).", "pydefect, finite-size charge corrections, 27 runs: 2 to 3 s each on 4 vCPUs (AMD EPYC), summing to 63 s.", "Its runs, timed or not, include those on the perfect crystal, and any on an element, but not those behind its hull of competing phases."]}}